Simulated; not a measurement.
{"material": "amorphous Si₇₄H₂₆ at 1.986 g/cm³", "nominal_atomic_percent": {"H": 26.0, "Si": 74.0}, "how_its_cells_were_made": "Learned potentials (NEPs) cooled 6 melts of about 123 atoms (starting temperature 2000 to 2300 K) at 4.5 to 280 K/ps, at the stated density. Of several coolings of each, the amorphous one of lowest energy was annealed by the learned potential PET-MAD. The amorphous ones were 6 from NEP89. VASP, in r²SCAN+rVV10 without spin, then relaxed each glass's atoms at 0 K. Springs hindered gas molecules from forming while it was hot. The density is an input. So fast a quench leaves far more dangling bonds than a real film has, and the composition may really crystallise or unmix.", "cell": "Number 4 of 6. One cell's values scatter about the glass's.", "atoms_in_the_cell": {"H": 32, "Si": 91}, "structure": {"method": "A learned potential's quench, last relaxed in r²SCAN+rVV10 by our DFT code.", "cubic_cell_side_angstrom": 12.934, "positions_angstrom": {"H": [[8.87, 7.69, 10.11], [6.32, 8.49, 9.83], [3.76, 11.11, 6.91], [9.68, 8.22, 7.78], [7.1, 9.59, 11.78], [9.02, 9.3, 1.22], [7.97, 7.81, 3.0], [3.63, 9.35, 1.89], [10.37, 10.32, 7.67], [0.3, 10.78, 6.1], [10.56, 7.55, 2.74], [11.01, 6.67, 6.51], [11.6, 8.95, 6.45], [7.46, 7.33, 8.2], [9.14, 6.93, 4.94], [8.16, 10.73, 2.97], [10.95, 10.69, 4.51], [1.28, 0.63, 4.86], [0.7, 7.69, 2.0], [0.48, 7.46, 5.85], [2.62, 1.87, 5.32], [3.43, 1.28, 1.6], [1.37, 6.22, 3.43], [9.14, 5.69, 8.76], [6.66, 1.71, 5.3], [3.21, 7.77, 4.57], [2.73, 11.46, 4.82], [2.8, 5.87, 1.95], [3.02, 11.47, 2.72], [7.88, 9.59, 8.03], [3.5, 0.22, 3.36], [8.29, 7.17, 12.8]], "Si": [[0.94, 8.56, 10.38], [7.79, 2.27, 4.49], [6.2, 8.28, 5.59], [2.53, 9.83, 9.21], [12.12, 5.13, 9.82], [2.15, 0.43, 12.1], [5.38, 11.7, 10.56], [12.66, 7.19, 8.89], [0.18, 9.65, 12.34], [2.48, 2.13, 0.81], [11.7, 1.07, 10.27], [3.96, 6.4, 9.13], [9.24, 10.64, 0.58], [5.49, 7.23, 1.28], [11.61, 1.87, 12.44], [10.43, 5.25, 11.45], [6.55, 8.21, 3.23], [5.99, 3.81, 9.38], [2.96, 8.03, 7.74], [1.06, 0.57, 10.03], [8.47, 5.05, 2.08], [6.75, 5.48, 10.97], [4.38, 8.23, 12.32], [5.8, 11.86, 8.23], [10.41, 4.39, 6.04], [11.62, 3.86, 7.93], [5.52, 7.4, 10.48], [8.13, 11.85, 5.64], [11.52, 2.61, 2.88], [7.82, 1.99, 11.6], [11.73, 5.88, 0.35], [7.3, 4.54, 4.03], [4.05, 0.46, 7.72], [11.29, 11.09, 12.46], [4.05, 1.86, 5.69], [6.95, 6.6, 7.01], [0.46, 7.6, 0.53], [3.52, 10.79, 1.5], [5.28, 5.16, 7.67], [10.21, 2.21, 8.73], [0.94, 4.86, 3.85], [4.2, 5.36, 1.87], [5.91, 11.88, 4.65], [10.97, 11.6, 8.13], [8.8, 6.2, 10.13], [2.11, 11.07, 12.63], [8.21, 1.25, 2.4], [1.85, 2.59, 9.25], [7.87, 2.47, 9.32], [12.91, 3.82, 0.03], [6.0, 0.96, 1.7], [5.75, 11.59, 1.12], [0.23, 0.93, 5.87], [8.39, 12.68, 10.92], [4.37, 0.78, 11.26], [4.12, 4.21, 5.88], [5.66, 2.17, 12.65], [0.17, 11.88, 7.11], [3.99, 3.87, 12.93], [7.16, 11.03, 12.2], [11.22, 1.0, 4.59], [0.81, 3.15, 2.13], [2.98, 5.27, 11.11], [11.83, 0.01, 0.97], [4.81, 0.79, 3.74], [1.03, 4.12, 10.83], [10.54, 6.09, 2.4], [2.26, 7.28, 12.0], [9.67, 2.16, 5.84], [7.6, 0.24, 8.78], [10.61, 11.99, 10.44], [7.31, 6.11, 0.29], [5.1, 5.29, 4.05], [9.7, 3.14, 12.3], [10.09, 11.87, 4.2], [6.69, 10.51, 2.93], [0.71, 2.89, 7.18], [9.4, 0.24, 7.32], [1.14, 6.77, 7.01], [3.76, 10.18, 11.2], [11.06, 7.9, 7.34], [2.06, 12.06, 8.48], [9.5, 3.02, 1.64], [7.05, 10.2, 6.94], [11.56, 4.7, 4.01], [9.74, 12.44, 1.97], [1.8, 4.65, 6.05], [3.92, 8.5, 5.66], [4.19, 2.16, 9.39], [3.92, 10.82, 5.46], [8.56, 5.72, 5.62]]}}, "density": {"method": "It's an input.", "g_per_cm3": 1.99}, "pressure": {"method": "The static pressure at that density, in r²SCAN+rVV10 by our DFT code.", "known_error": "It was within 1.5 GPa of VASP's in 19 films. It depends on the quench, and isn't a prediction of a deposited film's stress.", "gpa": 0.6}, "thermal_conductivity": {"method": "Calculated by the harmonic theory of Allen and Feldman, in r²SCAN+rVV10 without spin, by our plane-wave PAW DFT code. That relaxed the cell's atoms again at its volume, to 0.003 eV/Å, and found its force constants by perturbation theory, at 500 eV and the k-point (¼, ¼, ¼). They were interpolated to 4×4×4 wavevectors. The long-ranged forces of the Born charges are left out in this cell, where the filled and empty levels at that k-point, which may be a defect's, lie within 0.5 eV, and the levels there are smeared by 0.05 eV. A mode's diffusivity sums its couplings to the others by the heat flux, and we gave that sum's delta function a Gaussian's standard deviation of 1.1 meV, which is four spacings of the lower half of the modes. The modes have Bose–Einstein statistics, and the structure is frozen at every temperature. Anharmonicity, the long free paths of sound waves, any electrons' heat and a film's interfaces are left out.", "known_error": "It failed its check, and can read far too low. For 17 films of silicon nitride, silicon and carbon at room temperature, it gave a median 0.7 of the measured value, and 0.4 to 1.0 for eight in ten. It told them apart no better than one constant does. Hydrogenated silicon came out at a third of the measured value, and a bulk diamond-like carbon at under a tenth. Three carbon films read 0.8 to 1.5 at room temperature, and 0.4 to 0.9 at 100 K.", "at_300_k_w_per_m_k": 0.537, "along_x_y_and_z_at_300_k_w_per_m_k": [0.562, 0.446, 0.601], "by_temperature_w_per_m_k": {"100 K": 0.334, "150 K": 0.428, "200 K": 0.482, "250 K": 0.516, "300 K": 0.537, "400 K": 0.56, "500 K": 0.573, "600 K": 0.58}}, "run_times": ["r²SCAN+rVV10 relaxation, perturbation theory and Allen–Feldman sums in our DFT code (123 atoms): 1,727 s on 16 vCPUs (AMD EPYC)."]}